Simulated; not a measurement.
{"formula": "C8H24Br2N4", "space_group": "P2_1/c", "property": "effective masses", "method": {"name": "r²SCAN+rVV10 without spin–orbit coupling or phonons, as the bare bands' conductivity masses, averaged over each edge's carriers at 300 K", "program": "The DFT code and BoltzTraP2 26.3.1"}, "notes": ["A carrier's mass is the harmonic mean over directions.", "The distance to the next band is the least at one k-point, among the states within 0.1 eV of the edge.", "Coordinates of k are in the reciprocal axes of the conventional cell.", "The remaining notes are on the crystal's structure and ground state.", "In a crystal of molecules, the gap in r²SCAN+rVV10 was typically 35 to 45% narrower than by G₀W₀ in our tests."], "caution": "Some of these results are doubtful; see the notes after them.", "structure": {"cell": {"a": 5.791, "b": 12.478, "c": 9.294, "beta": 100.34}, "sites": [["C", "4e", 0.0289, 0.2157, 0.1396], ["C", "4e", 0.0796, 0.524, 0.0657], ["C", "4e", 0.096, 0.6319, 0.2838], ["C", "4e", 0.2208, 0.1695, 0.0667], ["H", "4e", 0.0998, 0.2217, 0.7177], ["H", "4e", 0.101, 0.7545, 0.4442], ["H", "4e", 0.146, 0.1177, 0.9755], ["H", "4e", 0.173, 0.0364, 0.3119], ["H", "4e", 0.1681, 0.5682, 0.3606], ["H", "4e", 0.1797, 0.0391, 0.6319], ["H", "4e", 0.2088, 0.5767, 0.0283], ["H", "4e", 0.2435, 0.6711, 0.2465], ["H", "4e", 0.2324, 0.1863, 0.4445], ["H", "4e", 0.3485, 0.1221, 0.1411], ["H", "4e", 0.4501, 0.2002, 0.5929], ["H", "4e", 0.4593, 0.2246, 0.9423], ["N", "4e", 0.0564, 0.0879, 0.3465], ["N", "4e", 0.35, 0.2425, 0.5076], ["Br", "4e", 0.367, 0.6114, 0.7012]], "relaxed_in": "r²SCAN+rVV10", "starting_structure": "a measured one from the Crystallography Open Database"}, "values": {"electron_mass_mₑ": 1.2, "electron_masses_by_direction_mₑ": {"at 23° from [10−1]": 0.67, "along b": 1.7, "at 4° from [101]": 2.2}, "electron_density_of_states_mass_mₑ": 1.3, "effective_density_of_conduction_states_at_300_K_per_cm3": 3.8e+19, "conduction_bottom_at": "zone-boundary point k = (0.5, 0, 0)", "distance_to_the_next_conduction_band_eV": 0.17, "hole_mass_mₑ": 5.3, "hole_masses_by_direction_mₑ": {"at 2° from [101]": 3.0, "along b": 6.4, "at 25° from [10−1]": 14}, "hole_density_of_states_mass_mₑ": 6.4, "effective_density_of_valence_states_at_300_K_per_cm3": 4.1e+20, "valence_top_at": "zone-boundary point k = (0.5, 0, 0)", "distance_to_the_next_valence_band_eV": 0.0}, "ground_state": {"method": "r²SCAN+rVV10", "program": "dft", "energy_above_hull_meV_per_atom": 84, "magnetic_order": "none"}, "notes_on_the_results": {"notes": ["The remaining notes are on the crystal's structure and ground state.", "Its volume ends 5% smaller than in the measured structure from which it began. The calculation leaves out thermal and zero-point expansion."], "on_the_method": {"known_error": "We have no test on crystals of molecules or on bands as narrow as its holes', whose masses depend strongly on the functional, and whose real carriers often hop as small polarons."}}, "run_times": {"this_property": ["r²SCAN+rVV10 single point with band energies, 7 runs (76 atoms, 20 k-points): from 6 s (bands at 1 k-point) to 71 s (bands at 320 k-points) on 16 vCPUs, summing to 4.6 min.", "BoltzTraP2, band interpolation and Boltzmann transport (76 atoms, 10 bands, 556 irreducible k-points): 19 s on 4 vCPUs (AMD EPYC).", "Together these used 75 vCPU-minutes."]}}